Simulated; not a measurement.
{"formula": "RbKNaCl3", "space_group": "P2_1/m", "property": "spin–orbit splittings at the band edges", "method": {"name": "r²SCAN with spin–orbit coupling", "program": "dft", "known_error": "In our tests on 11 semiconductors with no atom heavier than tellurium, r²SCAN's split-off energies were typically 5% under the measured ones (in Carrier and Wei, arXiv:cond-mat/0403409), while its gaps are usually too narrow, and its spin splittings have had only one test against measurement (Sakano et al., arXiv:1205.3005)."}, "notes": ["The bands, and so the gap, were made self-consistent with spin–orbit coupling, with no atom moved.", "The crystal has an inversion, which with time reversal keeps every level twofold, so no band's spins are split.", "The remaining notes are on the crystal's structure and ground state.", "The gap of a halide in r²SCAN+rVV10 is typically 25 to 35% too narrow, by our tests."], "structure": {"cell": {"a": 7.548, "b": 4.301, "c": 11.065, "beta": 102.27}, "sites": [["Rb", "2e", 0.1511, 0.25, 0.183], ["K", "2e", 0.7373, 0.25, 0.4486], ["Na", "2e", 0.3726, 0.25, 0.8601], ["Cl", "2e", 0.0603, 0.25, 0.6755], ["Cl", "2e", 0.5464, 0.25, 0.6697], ["Cl", "2e", 0.7231, 0.25, 0.0182]], "relaxed_in": "r²SCAN+rVV10", "starting_structure": "a calculated one from the Alexandria database"}, "values": {"r²SCAN_gap_without_the_coupling_eV": 5.34, "r²SCAN_gap_with_the_coupling_eV": 5.33, "valence_top_at": "Γ", "conduction_bottom_at": "Γ", "valence_spin_splitting_meV": 0, "valence_spin_splitting_coefficient_α_eV_Å": 0, "conduction_spin_splitting_meV": 0, "conduction_spin_splitting_coefficient_α_eV_Å": 0}, "ground_state": {"method": "r²SCAN+rVV10", "program": "dft", "energy_above_hull_meV_per_atom": 30, "magnetic_order": "none"}, "notes_on_the_results": {"notes": ["Without the coupling, neither edge is a threefold level that lies clear of the other bands, so no split-off energy is given."]}, "run_times": {"this_property": ["r²SCAN single point, 2 runs (12 atoms): 13 s (30 k-points) and 25 s (120 k-points) on 4 vCPUs (Intel Xeon).", "r²SCAN single point with band energies (12 atoms, 30 k-points, bands at 84 k-points): 11 s on 16 vCPUs (Intel Xeon).", "r²SCAN single point with band energies (12 atoms, 30 k-points, bands at 11 k-points): 14 s on 4 vCPUs (Intel Xeon).", "r²SCAN+SOC single point with band energies (12 atoms, 30 k-points, with a search for the band edges over many further k-points): 19 s on 16 vCPUs (Intel Xeon).", "Together these used 11 vCPU-minutes."]}}